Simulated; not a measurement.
{"formula": "TiVMn", "space_group": "Imma", "property": "relaxed structure and formation energy", "method": {"name": "r²SCAN", "program": "dft", "known_error": "On magnetic metals in our tests, it missed measured formation enthalpies by 0.08 eV per atom and volumes by 2% on average. Its competing phases and elements may have used any of our builds. Put on one zero, their energies agreed within 0.13 meV per atom in nine of ten, but about one magnetic run in fifty ended in another state."}, "notes": ["A learned potential took the relaxation's first steps, and DFT finished it. No distortion of lower symmetry was looked for, except any that an order of spins or orbitals brings, so the crystal may be unstable against one.", "The hull is built from a list of measured and predicted phases of these elements, in the same method. Most of those were relaxed by a learned potential and then loosely by DFT, which in a few left the potential's cell as it was.", "In our tests the cohesive energies of 22 transition metals missed by 0.4 eV per atom on average, and a compound carries its elements' errors in proportion.", "The states at the Fermi level are averaged over about 0.1 eV.", "The formation energy is relative to ω-Ti (lower in r²SCAN than its usual form), bcc V and antiferromagnetic δ-Mn (lower in r²SCAN than its usual form).", "r²SCAN can give a metal moments that are too large, or that the real one lacks, and can choose the wrong order."], "structure": {"cell": {"a": 5.109, "b": 4.936, "c": 6.844}, "sites": [["Ti", "4e", 0, 0.25, 0.6224], ["V", "4a", 0, 0, 0], ["Mn", "4c", 0.25, 0.25, 0.25]], "relaxed_in": "r²SCAN", "before_relaxation": {"source": "a calculated one from the Alexandria database", "space_group": "Imma", "cell": {"a": 4.848, "b": 4.999, "c": 6.803}, "sites": [["Ti", "4e", 0, 0.25, 0.6214], ["V", "4a", 0, 0, 0], ["Mn", "4c", 0.25, 0.25, 0.25]]}}, "values": {"formation_energy_eV_per_atom": -0.137, "energy_above_hull_meV_per_atom": 12, "cohesive_energy_eV_per_atom": 4.33, "band_gap_eV": 0.0, "states_at_fermi_level_per_eV_per_atom": 0.41, "unenhanced_sommerfeld_coefficient_mJ_per_K2_per_mol_of_atoms": 0.97, "density_g_per_cm3": 5.92, "volume_Å3_per_atom": 14.38, "magnetic_order": "ferrimagnetic", "kind_of_order_is_decided_in_this_method": true, "net_moment_μB_per_formula_unit": 0.27, "dimensions_of_bonding": 3, "is_polar": false, "nearest_neighbours_Å": {"V–Mn": 2.47, "Ti–Mn": 2.85}, "neighbours": {"Ti": "6 Mn (2 at 2.85 and 4 at 2.91 Å), 6 V (2 at 2.86 and 4 at 2.96 Å) and 4 Ti (2 at 2.98 and 2 at 3.09 Å)", "V": "4 Mn at 2.47 Å, 2 V at 2.47 Å and 6 Ti (2 at 2.86 and 4 at 2.96 Å) [icosahedron]", "Mn": "4 V at 2.47 Å, 2 Mn at 2.55 Å and 6 Ti (2 at 2.85 and 4 at 2.91 Å) [icosahedron]"}, "lowest_mixture_of_other_formulas": [{"formula": "VMn", "space_group": "Pm-3m", "share_of_atoms": 0.667, "formation_energy_eV_per_atom": -0.224, "structure_is_from": "the Materials Project"}, {"formula": "Ti", "share_of_atoms": 0.333}], "energy_above_that_mixture_meV_per_atom": 12}, "notes_on_the_results": {"notes": ["Another structure of this formula, one built by analogy with a form of TiCrMn, in space group Amm2, lies 46 meV per atom above the crystal.", "The relaxed crystal is itself among the listed phases, one from Alexandria."]}, "run_times": {"relaxation_and_ground_state": ["The learned potential PET-OMat, first guess at the structure, which DFT may not use (6 atoms): 7 s on 4 vCPUs (Intel Xeon).", "r²SCAN single point, 2 runs (6 atoms, spin-polarised): 17 s (5×5×5 k-mesh) and 3.1 min (8×8×8 k-mesh, light settings) on 4 vCPUs (AMD EPYC).", "r²SCAN relaxation, 5 runs: from 9 s (6 atoms, 432 k-points, spin-polarised, 4 steps) to 56 s (12 atoms, 216 k-points, spin-polarised, 13 steps) on 16 vCPUs (AMD EPYC), summing to 2.2 min.", "r²SCAN relaxation, 2 runs (6 atoms): 18 s (8×8×8 k-mesh, 4 steps) and 19 s (432 k-points, 7 steps) on 4 vCPUs (AMD EPYC).", "r²SCAN single point, 9 runs (6 atoms): from 8 s (8×8×8 k-mesh, light settings) to 26 s (10×10×10 k-mesh, spin-polarised) on 4 vCPUs (AMD EPYC), summing to 2.4 min.", "r²SCAN single point, 12 runs (spin-polarised, light settings): from 11 s (6 atoms, 8×8×8 k-mesh) to 24 s (12 atoms, 256 k-points) on 16 vCPUs (AMD EPYC), summing to 3.1 min.", "r²SCAN single point with band energies (6 atoms, 10×10×10 k-mesh, bands at 371 k-points, spin-polarised): 17 s on 16 vCPUs (AMD EPYC).", "Together these used 1.9 vCPU-hours."]}}